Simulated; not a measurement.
{"formula": "Ba2ZrSe2S2", "space_group": "I4/mmm", "property": "large polarons", "method": {"name": "r²SCAN+rVV10, by Fröhlich's model and Feynman's solution of it, from the band masses, the Born charges and the vibrations at Γ, with the response to a field in r²SCAN", "program": "dft", "known_error": "In our tests on six simple semiconductors and halides, the electrons' coupling lay within 20% of the value that follows from measurements in five (listed by Devreese, arXiv:cond-mat/0004497) and was half of it in CuCl (whose measured phonon we took from memory), and holes, edges of d or f bands and compounds of Pb, Bi or Po weren't tested."}, "notes": ["Spin–orbit coupling is left out. Where an edge is made of the levels of Se, other than s levels, it can change that carrier's mass severalfold, and the other values change with the mass.", "Masses are in electron masses, at the polar phonons' energy from each band edge, and α is the Fröhlich coupling. The model leaves out short-range forces, which can trap a carrier whatever its α.", "Here k is in the reciprocal vectors of the cell that is given."], "caution": "Some of these results are doubtful; see the notes after them.", "structure": {"cell": {"a": 4.973, "c": 16.377}, "sites": [["Ba", "4e", 0, 0, 0.3614], ["Zr", "2a", 0, 0, 0], ["Se", "4e", 0, 0, 0.1654], ["S", "4c", 0, 0.5, 0]], "relaxed_in": "r²SCAN+rVV10", "starting_structure": "a calculated one, made by putting other elements into a structure from the Materials Project or the Crystallography Open Database and relaxing it with the learned potential PET-OMat"}, "values": {"electron_frohlich_coupling": 1.48, "electron_polaron_binding_meV": 45, "electron_polaron_mass_m_e": 0.47, "hole_frohlich_coupling": null, "hole_polaron_binding_meV": null, "hole_polaron_mass_m_e": null, "mean_longitudinal_polar_phonon_meV": 30}, "ground_state": {"method": "r²SCAN+rVV10", "program": "dft", "energy_above_hull_meV_per_atom": 0, "magnetic_order": "none"}, "notes_on_the_results": {"notes": ["ε∞ is 6.99 and ε₀ is 31.1, and 1/ε∞ − 1/ε₀, as a mean over directions, is 0.109. The longitudinal polar modes that screen most lie between 18 and 52 meV.", "Electrons, at Γ: the conductivity mass is 0.30, and α uses ⟨√m⟩² = 0.40. Summed over the polar modes, α is 1.48, and with a mean phonon of 30 meV the length √(ħ/2mω) is 17.7 Å. The polaron is bound by 45.3 meV, and its mass is 0.47. With the band's anisotropy, the coupling is taken to add to the polaron's mass as α = 2.21 would in a round band. By direction and band, the masses run from about 0.19 to 6.2 or more, so one mass stands for them only roughly. At 0.38 Å⁻¹ from this edge the band is still within 0.01 eV of it, where even the heaviest fitted mass would put it 0.09 eV away. So the band is flatter along that way than the model takes it to be, or has another valley there, and these carriers' values are rough.", "Holes, at Γ: the conductivity mass is 0.66, and α uses ⟨√m⟩² = 0.89. Summed over the polar modes, α is 2.26, and with a mean phonon of 31 meV the length √(ħ/2mω) is 11.8 Å. The polaron is bound by 71.4 meV, and its mass is 1.3. With the band's anisotropy, the coupling is taken to add to the polaron's mass as α = 3.28 would in a round band. By direction and band, the masses run from about 0.24 to 2.2 or more, so one mass stands for them only roughly. None of these numbers for the holes counts as a value, since in r²SCAN+rVV10 another valley at the zone-boundary point k = (0.5, 0.5, 0), or a flat stretch of the band, lies within 0.05 eV of their edge, and the model leaves that out.", "With so narrow a calculated gap, ε∞ and a light band's mass can be far off, and the polarons' values with them.", "The remaining notes are on the crystal's structure and ground state.", "At its size, the gap in r²SCAN+rVV10 is typically 20 to 40% too narrow, by our tests, and can be under half the real one."]}, "run_times": {"this_property": ["r²SCAN+rVV10 finite-difference Γ-point phonons with their ground state (7 atoms, 243 k-points): 64 s on 16 vCPUs (Intel Xeon).", "r²SCAN DFPT permittivity and Born charges with their ground state (7 atoms, 243 k-points, further k-points of its own for the field's response): 50 s on 16 vCPUs (AMD EPYC).", "r²SCAN+rVV10 single point with band energies, 4 runs (7 atoms, 147 k-points): from 7 s (bands at 15 k-points) to 22 s (bands at 49 k-points) on 4 vCPUs (Intel Xeon), summing to 51 s.", "Together these used 34 vCPU-minutes."]}}